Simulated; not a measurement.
{"formula": "K2SO4", "space_group": "Pnma", "property": "the elastic constants, and the bulk, shear and Young's moduli, in a hybrid", "method": {"name": "small strains in a hybrid, starting from the crystal as relaxed in r²SCANh", "program": "dft", "run_in": "r²SCANh", "as_run": ["The DFT code strained the relaxed crystal in r²SCANh. Its stresses are corrected for a coarse k-mesh by runs of r²SCAN."], "in_general": "The crystal is strained slightly along each independent direction, in the hybrid that relaxed it and its own magnetic order. Each cell's atoms are relaxed on a coarse k-mesh, and r²SCAN's change of stress on a fine one corrects for that, except in a magnetic or correlated insulator, or where a strain nearly closes r²SCAN's gap. The moduli are Hill's means at 0 K. The DFT code relaxes the crystal and each strained cell's atoms, and gives the stresses. Our own scripts combine them and fit the constants."}, "notes": ["The DFT code strained the relaxed crystal in r²SCANh. Its stresses are corrected for a coarse k-mesh by runs of r²SCAN."], "values": {"bulk_modulus_in_GPa": 35, "shear_modulus_in_GPa": 19, "Young's_modulus_in_GPa": 47}, "structure": {"cell": {"a": 7.445, "b": 5.733, "c": 10.022}, "sites": [["K", "4c", 0.0113, 0.25, 0.2018], ["K", "4c", 0.3291, 0.25, 0.9107], ["S", "4c", 0.2674, 0.25, 0.5799], ["O", "4c", 0.2015, 0.25, 0.4403], ["O", "4c", 0.4649, 0.25, 0.5832], ["O", "8d", 0.1981, 0.0395, 0.648]], "relaxed_in": "r²SCANh", "starting_structure": "a measured one from the Crystallography Open Database"}, "notes_on_the_results": {"notes": ["Elastic constants in GPa (atoms relaxed under strains of about 1%, x along a and y in the plane of a and b): C₁₁ = 63.7, C₁₂ = 23.7, C₁₃ = 22.1, C₂₂ = 57.1, C₂₃ = 20.0, C₃₃ = 61.2, C₄₄ = 13.8, C₅₅ = 21.2, C₆₆ = 20.7.", "A polycrystal, by Hill's mean: bulk modulus 34.8 GPa, shear modulus 18.7 GPa, Young's modulus 47.5 GPa, Poisson's ratio 0.27.", "Held at the hybrid's lattice and not its own, and with its atoms relaxed, r²SCAN gives a bulk modulus of 35.5 GPa and a shear modulus of 19.0 GPa."]}, "run_times": {"this_calculation": ["r²SCAN relaxation in a fixed cell for the elastic constants, 7 runs (28 atoms, 54 k-points): from 30 s (5 steps) to 70 s (6 steps) on 16 vCPUs, summing to 5.8 min.", "r²SCANh relaxation in a fixed cell for the elastic constants, 6 runs (28 atoms, 8 k-points): from 2.5 min to 5.0 min (both of those: 4 steps) on 16 vCPUs, summing to 24 min.", "r²SCAN single point for the elastic constants, 6 runs (28 atoms, 8 k-points): 9 to 11 s each on 4 vCPUs (Intel Xeon), summing to 61 s.", "r²SCAN single point for the elastic constants, 6 runs (28 atoms, 54 k-points): 5 to 13 s each on 16 vCPUs, summing to 61 s.", "Together these used 8.2 vCPU-hours."]}}